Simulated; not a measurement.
{"formula": "Bi4MgS7", "space_group": "Cm", "property": "refractive index and optical absorption", "method": {"name": "r²SCAN with spin–orbit coupling, by independent particles, with the shift that would give HSE06's gap without the coupling, and without excitons, local fields or phonons", "program": "dft", "known_error": "In our tests it missed 15 measured gaps of compounds of Tl, Pb or Bi by 0.4 eV on average, mostly too low, and eight refractive indices were 4% too high."}, "notes": ["Each transition is smeared by 0.1 eV, which limits how well an onset is placed.", "The remaining notes are on the crystal's structure and ground state.", "Without spin–orbit coupling, the gap in r²SCAN+rVV10 of a compound of Pb, Bi or Po can be far wider than the real one, as it is in PbTe and Bi₂Te₃.", "With spin–orbit coupling a gap in r²SCAN+rVV10 is usually too narrow, so it needn't be nearer the real one than the gap without."], "values": {"refractive_index_at_long_wavelengths": 3.51, "electronic_permittivity": 12.3, "refractive_index_at_589_nm": 4.15, "refractive_index_at_589_nm_by_polarisation": {"perpendicular to the ab plane": 3.92, "along a": 4.22, "along b": 4.33}, "birefringence_at_long_wavelengths": 0.488, "birefringence_at_589_nm": 0.404, "abbe_number": null, "onset_of_direct_absorption_at_1_per_μm_eV": 1.05, "onset_above_band_gap_eV": 0.08, "onset_of_direct_absorption_at_10_per_μm_eV": 1.8, "direct_absorption_at_589_nm_per_μm": 21, "efficiency_of_an_ideal_solar_cell_0.5_μm_thick_by_direct_absorption_percent": 28.0}, "structure": {"cell": {"a": 12.886, "b": 3.947, "c": 12.023, "beta": 105.45}, "sites": [["Bi", "2a", 0, 0, 0], ["Bi", "2a", 0.1488, 0, 0.4322], ["Bi", "2a", 0.3107, 0, 0.1561], ["Bi", "2a", 0.6603, 0, 0.7467], ["Mg", "2a", 0.8982, 0, 0.5737], ["S", "2a", 0.0268, 0, 0.7719], ["S", "2a", 0.2847, 0, 0.6383], ["S", "2a", 0.3425, 0, 0.9466], ["S", "2a", 0.528, 0, 0.5348], ["S", "2a", 0.6608, 0, 0.0412], ["S", "2a", 0.7701, 0, 0.3745], ["S", "2a", 0.9664, 0, 0.2128]], "relaxed_in": "r²SCAN+rVV10", "starting_structure": "a calculated one from the Alexandria database"}, "ground_state": {"method": "r²SCAN+rVV10", "program": "dft", "energy_above_hull_meV_per_atom": 18, "magnetic_order": "none"}, "notes_on_the_results": {"notes": ["Every transition is moved up by 0.28 eV, which without the coupling would make the least direct gap 1.79 eV, as in HSE06. The coupling narrows r²SCAN's least direct gap by 0.81 eV, to 0.70 eV, which the shift makes 0.98 eV. It narrows r²SCAN's band gap by 0.82 eV, and the same change turns the 1.79 eV in HSE06 into 0.97 eV.", "Some polarisation reaches 1 per μm at 1.00 eV, and at 1.56 eV all of them do, a spread of 0.56 eV. The first polarisation lies along b and the last nearly perpendicular to the ab plane, 90° apart.", "Up to 8 eV, the mean ε₂, smoothed, has a peak of 16 at 3.0 eV.", "Light of 589 nm lies above the direct gap, so the index there is the real part of a complex one, which we haven't tested and which can change fast with the wavelength. The mean index doesn't rise from 656 nm to 486, where it is 4.31 and 4.16, so it has no Abbe number.", "Sunlight (AM1.5G) offers 50.1 mA/cm² above the band gap of 0.97 eV, of which a film 500 nm thick on a mirror, with no reflection at its front, absorbs 45.0. With only the radiative loss of a perfect absorber with that gap, a film's efficiency would be 28.0%.", "Without the coupling, by the same functional and shift, absorption would reach 1 per μm at 1.93 eV, which is 0.14 eV above its band gap of 1.79 eV; the spread between polarisations would be 0.36 eV; at 589 nm the absorption would be 1.8 per μm and the index 3.98; a film's efficiency would be 23.3%."]}, "run_times": {"this_property": ["r²SCAN single point, 2 runs (12 atoms): 10 s (36 k-points) and 17 s (120 k-points) on 4 vCPUs (AMD EPYC).", "r²SCAN single point with band energies (12 atoms, 36 k-points, bands at 98 k-points): 15 s on 16 vCPUs (AMD EPYC).", "r²SCAN single point with band energies (12 atoms, 36 k-points, bands at 20 k-points): 16 s on 4 vCPUs (AMD EPYC).", "HSE06 single point with band energies (12 atoms, 81 k-points, bands at 9 k-points): 64 s on 16 vCPUs (AMD EPYC).", "r²SCAN+SOC single point with band energies (12 atoms, 36 k-points, with a search for the band edges over many further k-points): 24 s on 16 vCPUs (AMD EPYC).", "r²SCAN+SOC single point with independent-particle optics (12 atoms, 144 k-points, 1,152-point k-mesh for the optics, 110 empty bands): 41 min on 16 vCPUs (AMD EPYC).", "r²SCAN single point with independent-particle optics (12 atoms, 144 k-points, 1,152-point k-mesh for the optics, 55 empty bands): 3.4 min on 16 vCPUs (AMD EPYC).", "r²SCAN single point with independent-particle optics (12 atoms, 80 k-points, 55 empty bands): 10 min on 4 vCPUs (AMD EPYC).", "Together these used 13 vCPU-hours."]}}